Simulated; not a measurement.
{"formula": "LaMgCu2Si2", "space_group": "P-3m1", "property": "electric field gradients and quadrupole couplings", "method": {"name": "r²SCAN", "program": "dft", "known_error": "In our tests on 74 crystals, 83 quadrupole couplings of various elements lay typically 10% from the measured ones, and within 25% four times in five, though small ones can be far off."}, "notes": ["The gradients are for atoms at rest. Vzz is the tensor's principal value of largest size. A coupling is the size of eQVzz/h, for the isotope's tabulated quadrupole moment Q (Stone, IAEA, INDC(NDS)-0833, 2021)."], "caution": "Some of these results are doubtful; see the notes after them.", "values": {"sites": {"La": {"Vzz_1e21_V_per_m2": -0.29, "asymmetry": 0.0, "isotope": "139La", "quadrupole_coupling_size_MHz": 1.44, "highest_NQR_line_MHz": 0.309}, "Mg": {"Vzz_1e21_V_per_m2": 0.08, "asymmetry": 0.0, "isotope": "25Mg", "quadrupole_coupling_size_MHz": 0.4, "highest_NQR_line_MHz": 0.12}, "Cu": {"Vzz_1e21_V_per_m2": 2.62, "asymmetry": 0.0, "Vzz_axis": "along c", "isotope": "63Cu", "quadrupole_coupling_size_MHz": 13.9, "highest_NQR_line_MHz": 6.96}, "Si": {"Vzz_1e21_V_per_m2": 2.04, "asymmetry": 0.0}}}, "structure": {"cell": {"a": 4.146, "c": 7.156}, "sites": [["La", "1a", 0, 0, 0], ["Mg", "1b", 0, 0, 0.5], ["Cu", "2d", "1/3", "2/3", 0.3284], ["Si", "2d", "1/3", "2/3", 0.7162]], "relaxed_in": "r²SCAN", "starting_structure": "a calculated one from the Alexandria database"}, "ground_state": {"method": "r²SCAN", "program": "dft", "energy_above_hull_meV_per_atom": 43, "magnetic_order": "none"}, "notes_on_the_results": {"notes": ["By Löwdin's projections, Cu's d orbitals hold 9.71 electrons, and dxy + dx²−y² − (dxz + dyz)/2 − dz² is −0.04, with z along the axis of Vzz. These counts move charge from anions to cations, so they compare only between sites with like neighbours, and to about 0.03 electron. A positive imbalance makes Vzz more positive, but uneven p orbitals, which aren't counted, often outweigh it.", "At La, Mg and Si, a coarser mesh of k-points may change the gradient by up to a quarter, or by 0.04 × 10²¹ V/m² where it is small."]}, "run_times": {"this_property": ["r²SCAN single point with electric field gradients (6 atoms, 4,500 k-points): 13 s on 16 vCPUs (AMD EPYC).", "r²SCAN single point with electric field gradients (6 atoms, 2,025 k-points): 23 s on 4 vCPUs (AMD EPYC).", "r²SCAN single point (6 atoms, 972 k-points): 22 s on 4 vCPUs (AMD EPYC).", "Together these used 6.5 vCPU-minutes."]}}